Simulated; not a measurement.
{"formula": "Zn2OS", "space_group": "I-42d", "property": "point defect", "of": {"defect": "interstitial O"}, "method": {"name": "HSE06 supercell at one k-point, with the atoms held where r²SCAN left them after a search in PBEsol, and corrected for its size", "program": "VASP 6.6.1, with our DFT code for the band gap and the permittivities, and pydefect 0.10.1 for the correction"}, "notes": ["Charges from +2 to −2 were calculated, in a supercell of 64 atoms whose images lie 9.9 Å apart. There, at one mean-value k-point, away from Γ, VASP relaxed 17 defect structures with PBEsol, and then, with r²SCAN, the best at each charge that the defect held. A relaxation stops, often at its first step in the second functional, once it is predicted to gain under 4 meV more in the first or 8 meV in the second, and that gain is counted. One that runs out of steps may have up to 50 meV left. The size correction (after Kumagai and Oba) uses a static permittivity of 9.4 to 9.7 by axis.", "Each charge's spin was chosen at a k-point that splits degenerate levels, and in PBEsol unless another came close there, so a higher one may be the true one. Only its likeliest places were calculated, so a lower one may have been missed. Only the nearest neighbours are listed, so longer bonds may be left out.", "The remaining notes are on the crystal's structure and ground state.", "The gap of an oxide of Zn, Cd, In or tetravalent Sn in r²SCAN is often half the real one."], "caution": "Some of these results are doubtful; see the notes after them.", "structure": {"cell": {"a": 4.958, "c": 9.901}, "sites": [["Zn", "8d", 0.1943, 0.25, 0.125], ["O", "4a", 0, 0, 0], ["S", "4b", 0, 0, 0.5]], "relaxed_in": "r²SCAN", "starting_structure": "a calculated one from the Open Quantum Materials Database"}, "values": {"host_band_gap_eV": 2.56, "stable_charges": [1, 0], "transition_levels": [{"charges": "+1/0", "above_valence_band_eV": 0.59, "below_conduction_band_eV": 1.97}]}, "ground_state": {"method": "r²SCAN", "program": "our DFT code", "energy_above_hull_meV_per_atom": 65, "magnetic_order": "none"}, "notes_on_the_results": {"notes": ["VASP then ran HSE06 on four of the defect's structures and on the perfect cell, with the atoms held. Those are the states that were stable in r²SCAN or might become so, and the hybrid hasn't tested any other charge. The valence-band top is the perfect cell's highest level, moved by r²SCAN's step from its k-point to the true top, and the gap of 2.6 eV is HSE06's by our DFT code.", "As the Fermi level rises through the gap, the defect's charge goes from +1 to 0. (+1/0) lies 0.59 eV above the valence-band top and 1.97 eV below the conduction-band bottom. No negative state was found to be stable in the gap (though the crossing (0/−2) lies only 0.19 eV inside the conduction band).", "Counting from the valence-band top, the study from r²SCAN's energies, in the same gap, has (+1/0) at 0.65 eV.", "At a charge of 0, it has 1 S at 1.63 Å and 1 Zn at 1.91 Å. At a charge of +1, with one unpaired electron and 77% of the atoms' spin on one S and one O, it has 1 S at 1.58 Å.", "At a charge of +1, HSE06 leaves a force of 1.0 eV/Å, net of any in the perfect cell, on an atom, so that state might gain up to some tenths of an eV by relaxing.", "HSE06 often makes so wide a gap too narrow, by a few tenths of an eV or, in the widest, by over 2 eV, so levels may lie further from one edge or both than is given, and one just inside the true gap may be missed."], "on_the_method": {"known_error": "This sort of defect wasn't checked systematically, but donors' levels deeper than 0.1 eV were 0.3 eV from measured ones on average, and anion vacancies' 0.5 eV."}}, "run_times": {"this_property": ["Our DFT code, r²SCAN single point (8 atoms, 75 k-points): 6 s on 4 vCPUs (Intel Xeon).", "Our DFT code, HSE06 single point with band energies (8 atoms, 75 k-points, bands at 1 k-point): 17 s on 16 vCPUs (AMD EPYC).", "Our DFT code, r²SCAN single point with band energies (8 atoms, 147 k-points, bands at 4 k-points): 8 s on 4 vCPUs (AMD EPYC).", "Our DFT code, r²SCAN DFPT Γ-point phonons, permittivity and Born charges with their ground state (8 atoms, 128 k-points, 432-point k-mesh for the density and further k-points of its own for the field's response): 28 s on 16 vCPUs (AMD EPYC).", "pydefect, finite-size charge corrections, 19 runs: 2 to 3 s each on 4 vCPUs, summing to 43 s.", "Its runs, timed or not, include those on the perfect crystal, and the semilocal search for the defect's structures."]}}